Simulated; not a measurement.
{"formula": "Cs6InAs3", "space_group": "P2_1/m", "property": "electronic permittivity and Born charges", "method": {"name": "HSE06 perturbation theory, with the ions held, on the structure from r²SCAN+rVV10", "program": "dft", "known_error": "In our tests of HSE06 on 19 crystals without moments, the electronic permittivity was typically 2% from the measured one, and at worst 35% too low."}, "notes": ["The structure's stability wasn't tested in HSE06.", "The remaining notes are on the crystal's structure and ground state.", "The gap in r²SCAN+rVV10 is typically 20 to 30% too narrow, by our tests."], "caution": "Some of these results are doubtful; see the notes after them.", "values": {"electronic_permittivity": null, "refractive_index": null, "principal_refractive_indices": null, "birefringence": null, "reflectance_below_the_gap": null, "electronic_polarisability_Å3_per_formula_unit": null, "electronic_permittivity_tensor": null, "born_charges_e": null}, "structure": {"cell": {"a": 10.403, "b": 6.306, "c": 12.141, "beta": 101.38}, "sites": [["Cs", "2e", 0.0389, 0.25, 0.0748], ["Cs", "2e", 0.055, 0.25, 0.4529], ["Cs", "2e", 0.3718, 0.25, 0.985], ["Cs", "2e", 0.3852, 0.25, 0.3261], ["Cs", "2e", 0.4055, 0.25, 0.6374], ["Cs", "2e", 0.7443, 0.25, 0.2163], ["In", "2e", 0.8285, 0.25, 0.7225], ["As", "2e", 0.0824, 0.25, 0.7712], ["As", "2e", 0.6872, 0.25, 0.8808], ["As", "2e", 0.71, 0.25, 0.5119]], "relaxed_in": "r²SCAN+rVV10", "starting_structure": "a measured one from the Crystallography Open Database"}, "ground_state": {"method": "r²SCAN+rVV10", "program": "dft", "energy_above_hull_meV_per_atom": 0, "magnetic_order": "none"}, "notes_on_the_results": {"notes": ["Those differ slightly, which adds to the error of any difference between the runs, and can by itself fail a check.", "The numbers that follow are only as calculated, and are too unsure to count as results. The response to a field didn't converge with the k-points of our usual mesh, and no finer one was run.", "Electronic permittivity ε∞, with the ions held: 5.38 along b, and from 6.40 to 6.64 in the plane of a and c, with a mean of 6.14. Well below the gap and above the vibrations, the mean gives a refractive index of 2.478, and the birefringence is 0.258.", "Born charges in e, as means over directions, with their range over an element's sites: Cs +1.07 to +1.33, In +1.50, As −2.91 to −2.78.", "Where the gap without exact exchange is narrow or closed, as it is here, HSE06's electronic permittivity can be far off."]}, "run_times": {"this_property": ["HSE06 single point (20 atoms, 12 k-points): 1.7 min on 16 vCPUs (Intel Xeon).", "HSE06 DFPT permittivity and Born charges with their ground state (20 atoms, 12 k-points): 73 min on 32 vCPUs (Intel Xeon).", "r²SCAN DFPT permittivity and Born charges with their ground state (20 atoms, 12 k-points): 6.4 min on 16 vCPUs (Intel Xeon).", "r²SCAN DFPT permittivity and Born charges with their ground state (20 atoms, 32 k-points, further k-points of its own for the field's response): 5.0 min on 16 vCPUs (Intel Xeon).", "Together these used 43 vCPU-hours."]}}